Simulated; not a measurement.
{"formula": "RhPd6Ag", "space_group": "P4/mmm", "property": "electric field gradients and quadrupole couplings", "method": {"name": "r²SCAN", "program": "our DFT code", "known_error": "In our tests on 74 crystals, none a known magnet or with a U, 83 quadrupole couplings lay typically 10% from the measured ones, but small ones can be far off, and in four salts with nearly degenerate d orbitals Fe's Mössbauer splittings were mostly 1.6 to 3 times too large."}, "notes": ["The gradients are for atoms at rest. Vzz is the tensor's principal value of largest size. A coupling is the size of eQVzz/h, for the isotope's tabulated quadrupole moment Q (Stone, IAEA, INDC(NDS)-0833, 2021). A site's number counts its element's sites in the structure's order.", "The gradients are those of the magnetic state, whose order, uneven filling of the orbitals or slight distortion can give a site a gradient or an asymmetry that the structure's symmetry forbids. Where it makes a site's atoms differ, the largest is given. An NQR line leaves out the hyperfine field of that order, which would split it.", "The remaining notes are on the crystal's structure and ground state.", "r²SCAN can give a metal moments that are too large, or that the real one lacks, and can choose the wrong order."], "caution": "Some of these results are doubtful; see the notes after them.", "structure": {"cell": {"a": 3.926, "c": 7.85}, "sites": [["Rh", "1a", 0, 0, 0], ["Pd", "1c", 0.5, 0.5, 0], ["Pd", "1d", 0.5, 0.5, 0.5], ["Pd", "4i", 0, 0.5, 0.2434], ["Ag", "1b", 0, 0, 0.5]], "relaxed_in": "r²SCAN", "starting_structure": "a calculated one from the Alexandria database"}, "values": {"sites": {"Rh": {"Vzz_1e21_V_per_m2": -1.18, "asymmetry": 0.0}, "Pd1": {"Vzz_1e21_V_per_m2": -1.94, "asymmetry": 0.0, "Vzz_axis": "along c", "isotope": "105Pd", "quadrupole_coupling_size_MHz": 30.9, "highest_NQR_line_MHz": 9.27}, "Pd2": {"Vzz_1e21_V_per_m2": 1.9, "asymmetry": 0.0, "Vzz_axis": "along c", "isotope": "105Pd", "quadrupole_coupling_size_MHz": 30.4, "highest_NQR_line_MHz": 9.12}, "Pd3": {"Vzz_1e21_V_per_m2": -0.58, "asymmetry": 0.29, "Vzz_axis": "at right angles to c", "isotope": "105Pd", "quadrupole_coupling_size_MHz": 9.29, "highest_NQR_line_MHz": 2.74}, "Ag": {"Vzz_1e21_V_per_m2": 1.35, "asymmetry": 0.0}}}, "ground_state": {"method": "r²SCAN", "program": "our DFT code", "energy_above_hull_meV_per_atom": 38, "magnetic_order": "ferromagnetic"}, "notes_on_the_results": {"notes": ["By Löwdin's projections, Pd1's d orbitals hold 9.24 electrons, and dxy + dx²−y² − (dxz + dyz)/2 − dz² is −0.05, with z along the axis of Vzz; Pd2's d orbitals hold 9.38 electrons, and dxy + dx²−y² − (dxz + dyz)/2 − dz² is +0.07, with z along the axis of Vzz; Pd3's d orbitals hold 9.29 electrons, and dxy + dx²−y² − (dxz + dyz)/2 − dz² is +0.01, with z along the axis of Vzz. These counts move charge from anions to cations, so they compare only between sites with like neighbours, and to about 0.03 electron. A positive imbalance makes Vzz more positive, but uneven p orbitals, which aren't counted, often outweigh it.", "The gradient at Pd1, Pd2 and Pd3 is what is left of large parts that cancel. In our repeats of gradients over 0.3 × 10²¹ V/m² that passed our other checks, our DFT code's and VASP's sizes differed by over a quarter at 3 of 36 sites of Pd and 12 of 55 of Pt.", "At Rh and Ag, a coarser mesh of k-points may change the gradient by up to a quarter, or by 0.04 × 10²¹ V/m² where it is small.", "The remaining notes are on the crystal's structure and ground state.", "The ground state leaves out spin–orbit coupling, which is strong on Rh, and can change or remove the moments, and with them the order and any gap."]}, "run_times": {"this_property": ["Our DFT code, r²SCAN single point with electric field gradients, 2 runs (8 atoms, spin-polarised): 30 s (1,536 k-points) and 56 s (3,150 k-points) on 16 vCPUs (AMD EPYC).", "Our DFT code, r²SCAN single point (8 atoms, 784 k-points, spin-polarised): 77 s on 4 vCPUs (AMD EPYC).", "Together these used 28 vCPU-minutes."]}}